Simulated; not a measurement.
{"formula": "Co6AlGe", "space_group": "P4/mmm", "property": "electric field gradients and quadrupole couplings", "method": {"name": "r²SCAN", "program": "dft", "known_error": "In our tests on 74 crystals, none a known magnet or with a U, 83 quadrupole couplings lay typically 10% from the measured ones, but small ones can be far off, and in four salts with nearly degenerate d orbitals Fe's Mössbauer splittings were mostly 1.6 to 3 times too large."}, "notes": ["The gradients are for atoms at rest. Vzz is the tensor's principal value of largest size. A coupling is the size of eQVzz/h, for the isotope's tabulated quadrupole moment Q (Stone, IAEA, INDC(NDS)-0833, 2021). A site's number counts its element's sites in the structure's order.", "The gradients are those of the magnetic state, whose order, uneven filling of the orbitals or slight distortion can give a site a gradient or an asymmetry that the structure's symmetry forbids. Where it makes a site's atoms differ, the largest is given. An NQR line leaves out the hyperfine field of that order, which would split it.", "The remaining notes are on the crystal's structure and ground state.", "r²SCAN puts the magnetic metals Cr, Fe and Co too low in energy beside many of their compounds, so one that has been made can seem unstable, most of all where that element is among its competing phases.", "r²SCAN can give a metal moments that are too large, or that the real one lacks, and can choose the wrong order."], "caution": "Some of these results are doubtful; see the notes after them.", "structure": {"cell": {"a": 3.998, "c": 5.657}, "sites": [["Co", "1a", 0, 0, 0], ["Co", "1d", 0.5, 0.5, 0.5], ["Co", "4i", 0, 0.5, 0.247], ["Al", "1b", 0, 0, 0.5], ["Ge", "1c", 0.5, 0.5, 0]], "relaxed_in": "r²SCAN", "starting_structure": "a calculated one from the Open Quantum Materials Database"}, "values": {"sites": {"Co1": {"Vzz_1e21_V_per_m2": 10.6, "asymmetry": 0.0, "isotope": "59Co", "quadrupole_coupling_size_MHz": 108, "highest_NQR_line_MHz": 23.1}, "Co2": {"Vzz_1e21_V_per_m2": -7.51, "asymmetry": 0.0, "isotope": "59Co", "quadrupole_coupling_size_MHz": 76.3, "highest_NQR_line_MHz": 16.3}, "Co3": {"Vzz_1e21_V_per_m2": 0.17, "asymmetry": 0.38, "isotope": "59Co", "quadrupole_coupling_size_MHz": 1.75, "highest_NQR_line_MHz": 0.37}, "Al": {"Vzz_1e21_V_per_m2": -0.17, "asymmetry": 0.0, "Vzz_axis": "along c", "isotope": "27Al", "quadrupole_coupling_size_MHz": 0.586, "highest_NQR_line_MHz": 0.176}, "Ge": {"Vzz_1e21_V_per_m2": 0.7, "asymmetry": 0.0, "isotope": "73Ge", "quadrupole_coupling_size_MHz": 3.29, "highest_NQR_line_MHz": 0.549}}}, "ground_state": {"method": "r²SCAN", "program": "dft", "energy_above_hull_meV_per_atom": 27, "magnetic_order": "ferromagnetic"}, "notes_on_the_results": {"notes": ["By Löwdin's projections, Al's p orbital along the axis of Vzz holds 0.97 electrons, and the two across it 0.95 each on average. These counts move charge from anions to cations, so they compare only between sites with like neighbours, and to about 0.03 electron. In our tests an imbalance of under 0.2 electron followed the gradient poorly.", "At Co1, Co2, Co3 and Ge, a coarser mesh of k-points may change the gradient by up to a quarter, or by 0.04 × 10²¹ V/m² where it is small."]}, "run_times": {"this_property": ["r²SCAN single point with electric field gradients, 2 runs (8 atoms, spin-polarised): 34 s (1,936 k-points) and 63 s (4,356 k-points) on 16 vCPUs (AMD EPYC).", "r²SCAN single point (8 atoms, 972 k-points, spin-polarised): 79 s on 4 vCPUs (AMD EPYC).", "Together these used 31 vCPU-minutes."]}}